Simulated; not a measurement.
{"formula": "RhGeTe3", "space_group": "R-3", "property": "point defect", "of": {"defect": "Br on Te's site"}, "method": {"name": "HSE06 supercell at one k-point, with the atoms held where r²SCAN+rVV10 left them after a search in PBEsol, and corrected for its size", "program": "VASP 6.6.1, with our DFT code for the band gap and the permittivities, our DFT code for the step to the valence-band top, and pydefect 0.10.1 for the correction", "known_error": "Twenty donors' levels were 0.13 eV from measured ones on average, but the eight deeper than 0.1 eV were 0.3 off and the worst 1.2. Any check of this hybrid's levels against measurement, here or in the notes, used r²SCAN's step from the supercell's highest filled level to the valence-band top. None was repeated with the hybrid's own step, which is used here. That step is calculated in our DFT code, and is taken to be the same in VASP."}, "notes": ["Charges from +1 to −1 were calculated, in a supercell of 50 atoms whose images lie 10.3 Å apart. There, at one mean-value k-point, away from Γ, VASP relaxed twelve defect structures with PBEsol, and then, with r²SCAN+rVV10, the best at each charge that the defect held. A relaxation stops, often at its first step in the second functional, once it is predicted to gain under 4 meV more in the first or 8 meV in the second, and that gain is counted. One that runs out of steps may have up to 50 meV left. The size correction (after Kumagai and Oba) uses a static permittivity of 12 to 21 by axis.", "Only the nearest neighbours are listed, so longer bonds may be left out.", "The remaining notes are on the crystal's structure and ground state.", "With spin–orbit coupling a gap in r²SCAN+rVV10 is usually too narrow, so it needn't be nearer the real one than the gap without."], "caution": "The crystal's structure or ground state is in some doubt; see the notes after the results.", "values": {"host_band_gap_eV": 0.6, "stable_charges": [1, -1], "further_charges_may_be_stable": true, "transition_levels": [{"charges": "+1/-1", "above_valence_band_eV": 0.37, "below_conduction_band_eV": 0.22}]}, "structure": {"cell": {"a": 6.815, "c": 19.986}, "sites": [["Rh", "6c", 0, 0, 0.1652], ["Ge", "6c", 0, 0, 0.4403], ["Te", "18f", 0.0042, 0.3801, 0.4192]], "relaxed_in": "r²SCAN+rVV10", "starting_structure": "a calculated one from the Alexandria database"}, "ground_state": {"method": "r²SCAN+rVV10", "program": "our DFT code", "energy_above_hull_meV_per_atom": 26, "magnetic_order": "none"}, "notes_on_the_results": {"notes": ["VASP then ran HSE06 on three of the defect's structures and on the perfect cell, with the atoms held. Those are the states that were stable in r²SCAN or might become so, and the hybrid hasn't tested any other charge. The valence-band top is the perfect cell's highest level, moved by HSE06's own step from its k-point to the true top, and the gap of 0.6 eV is HSE06's by our DFT code. These values leave out spin–orbit coupling, which narrows the ground state's gap by 0.20 eV. The step from the perfect cell's highest filled level to the valence-band top is 0.25 eV, by two HSE06 runs in our DFT code on r²SCAN+rVV10's structures: the perfect supercell at its one k-point, and the crystal's own cell on a k-mesh. Having only one k-point shifts that level, usually downwards through the exact exchange, and counting the step from it cancels that error.", "As the Fermi level rises through the gap, the defect's charge goes from +1 to −1. (+1/−1) lies 0.37 eV above the valence-band top and 0.22 eV below the conduction-band bottom. It takes more than one electron at once, but there the charge 0 lies 0.09 eV higher, so near that a negative U isn't shown.", "Counting from the valence-band top, the study from r²SCAN+rVV10's energies, in the same gap, has (+1/−1) at 0.40 eV.", "At a charge of +1, it has 1 Ge at 2.52 Å and 2 Rh at 2.75 Å, where Te had 1 Ge at 2.61 Å and 2 Rh at 2.68 Å, and lies 0.3 Å off the site. At a charge of −1, it has 2 Rh at 2.59 Å and 1 Ge at 2.89 Å, where Te had 1 Ge at 2.61 Å and 2 Rh at 2.68 Å, and lies 0.3 Å off the site.", "The remaining notes are on the crystal's structure and ground state.", "In r²SCAN+rVV10, a gap as narrow as this crystal's is often half the real one, or less."]}, "run_times": {"this_property": ["Our DFT code, r²SCAN single point, 2 runs (10 atoms): 9 s (50 k-points) and 17 s (196 k-points) on 4 vCPUs (AMD EPYC).", "Our DFT code, r²SCAN single point with band energies (10 atoms, 98 k-points, bands at 91 k-points): 9 s on 16 vCPUs (AMD EPYC).", "Our DFT code, r²SCAN single point with band energies, 4 runs (10 atoms, 98 k-points): from 13 s (bands at 15 k-points) to 21 s (bands at 45 k-points) on 4 vCPUs (AMD EPYC), summing to 65 s.", "Our DFT code, HSE06 single point with band energies (10 atoms, 4×4×4 k-mesh, bands at 3 k-points): 2.5 min on 16 vCPUs (Intel Xeon).", "Our DFT code, HSE06 single point (10 atoms, 4×4×4 k-mesh): 84 s on 16 vCPUs (Intel Xeon).", "Our DFT code, r²SCAN single point with band energies (10 atoms, 81 k-points, bands at 4 k-points): 15 s on 4 vCPUs (Intel Xeon).", "Our DFT code, r²SCAN DFPT Γ-point phonons, permittivity and Born charges with their ground state (10 atoms, 196 k-points, further k-points of its own for the field's response): 5.4 min on 16 vCPUs (Intel Xeon).", "pydefect, finite-size charge corrections, 13 runs: 2 to 3 s each on 4 vCPUs (AMD EPYC), summing to 27 s.", "Our DFT code, HSE06 single point of the perfect supercell for the step to the valence-band top (50 atoms, 1 k-point): 36 s on 16 vCPUs (Intel Xeon).", "Our DFT code, HSE06 single point with band edges for the step to the valence-band top (10 atoms, 100 k-points): 74 s on 16 vCPUs (Intel Xeon).", "Its runs, timed or not, include those on the perfect crystal, and the semilocal search for the defect's structures."]}}